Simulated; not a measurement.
{"material": "amorphous Al₅₁Y₂₅Hf₂₄ oxide", "family": "amorphous high-κ oxides", "design": {"base": "Al", "second": "Y", "second_percent": 25, "third": "Hf", "third_percent": 24, "fourth": null, "fourth_percent": 0, "nitrogen": 0}, "nominal_atomic_percent": {"Al": 19.47, "Hf": 9.16, "O": 61.83, "Y": 9.54}, "method": "One cell of this glass, which learned potentials quenched from the melt and DFT then relaxed. One cell's values scatter about the glass's. Springs kept the hot anions from pairing. So fast a quench leaves more disorder than a real glass has, and the composition may really crystallise or unmix. VASP then calculated the cells in r²SCAN+rVV10 at one k-point, without spin. A cell counts as relaxed if no force is over 0.15 eV/Å. A learned potential proposes how the ions follow a strain or a field, and directions in which it slides are pinned. That can leave one cell's modulus a fifth too high. The moduli are Voigt's averages, an upper bound. Neighbours are counted within 1.32 times the cation's usual distance to its three nearest anions, and their means are over the cations. The mean bond length averages each kind of bond's median. The formation energy is from the elements' crystals and molecules, whose runs had their own cutoff and k-meshes, with no correction. The electrons' responses are plain r²SCAN's. The spectrum is of independent electrons on a finer mesh, with the empty bands raised by HSE06's shift. Tauc's line is fitted where α is 30,000 to 200,000 per cm, and no gap is given where it ends well below the cells' lowest transitions. The index is at 633 nm, from ε∞ in a finite field, with that spectrum's dispersion.", "check_against_measurements": {"summary": "Against measurements on dense films and bulk glasses of oxides and oxynitrides, this method's mean error, and its root-mean-square error in a change, were: density 1% low and 5% (45 cases); Young's modulus 18% low and 21% (29 cases); index 1% high and 3% (34 cases); dielectric constant κ 3% low and 37% (76 cases); Tauc gap 13% low and 23% (31 cases, and 1 with no value). Over amorphous materials of all sorts, they were 1% high and 2% for 50 bond lengths, and 1% high and 13% for 53 coordination numbers. No formation energy or thermal conductivity was compared.", "properties": {"density": {"bar": "met", "least_change_taken_as_resolved": "12%"}, "Young's modulus": {"bar": "missed, with an error in a change of 21% (23% among films), against a bar of 11% and 64% for predicting no change", "least_change_taken_as_resolved": "26%"}, "refractive index": {"bar": "missed, with an error in a change of 4.1% among films, against a bar of 3.5% and 19% for predicting no change", "least_change_taken_as_resolved": "7%"}, "dielectric constant κ": {"bar": "missed, with an error in a change of 37% (45% among films), against a bar of 15% and 90% for predicting no change", "least_change_taken_as_resolved": "57%"}, "Tauc gap": {"bar": "missed, with an error in a change of 23%, against a bar of 9% and 39% for predicting no change", "least_change_taken_as_resolved": "26%"}, "mean bond length": {"bar": "missed, with an error in a change of 2.7% among films, against a bar of 2% and 22% for predicting no change", "least_change_taken_as_resolved": "4%"}, "mean coordination number": {"bar": "missed, with an error in a change of 13% (15% among films), against a bar of 10% and 69% for predicting no change", "least_change_taken_as_resolved": "17%"}}}, "atoms_in_the_cell": {"Al": 20, "Hf": 9, "O": 63, "Y": 10}, "density_g_per_cm3": 5.517, "youngs_modulus_gpa": 124.116, "mean_coordination": 5.538, "mean_bond_length_angstrom": 2.038, "formation_energy_ev_per_atom": -3.516, "bulk_modulus_gpa": 72.544, "shear_modulus_gpa": 51.083, "failures": [], "structure_from_the_learned_potential": {"cubic_cell_side_angstrom": 10.705, "positions_angstrom": {"Al": [[1.467, 4.115, 7.292], [6.219, 7.954, 3.929], [2.831, 1.227, 2.63], [5.765, 2.292, 7.4], [5.304, 10.32, 8.913], [3.746, 6.772, 3.23], [2.623, 0.483, 9.58], [9.555, 4.37, 1.834], [5.118, 8.08, 0.66], [5.667, 0.713, 0.816], [6.702, 3.023, 10.091], [7.41, 8.829, 6.771], [0.528, 1.664, 7.087], [10.646, 6.407, 0.542], [7.209, 5.997, 9.444], [9.309, 7.881, 2.793], [7.444, 8.512, 9.789], [3.829, 9.745, 4.015], [2.864, 5.95, 0.565], [1.931, 4.735, 2.622]], "Hf": [[0.313, 2.911, 10.448], [7.457, 3.395, 4.178], [4.39, 5.175, 8.322], [2.367, 8.283, 8.997], [8.342, 0.748, 8.874], [6.193, 5.676, 5.769], [7.169, 0.073, 3.879], [8.86, 3.417, 7.123], [2.889, 0.255, 6.443]], "O": [[7.059, 0.279, 1.914], [9.232, 0.539, 3.674], [5.642, 9.646, 10.661], [2.508, 2.951, 3.087], [3.263, 9.206, 5.609], [4.287, 5.27, 10.357], [3.433, 7.69, 0.205], [5.367, 3.295, 8.822], [9.39, 6.336, 1.894], [4.353, 0.95, 9.864], [0.179, 4.418, 3.137], [7.074, 1.32, 10.425], [10.219, 7.752, 4.349], [7.925, 3.917, 2.333], [9.161, 5.33, 7.037], [3.652, 9.893, 8.255], [7.746, 10.191, 5.727], [5.53, 9.571, 4.039], [1.479, 2.897, 5.997], [10.125, 8.977, 1.682], [8.51, 9.833, 10.089], [1.84, 9.784, 10.252], [0.9, 0.45, 5.721], [1.939, 1.772, 10.622], [9.122, 8.645, 7.159], [7.767, 8.54, 3.269], [1.805, 0.957, 8.066], [7.985, 2.859, 8.777], [3.099, 8.458, 3.063], [6.341, 5.807, 7.896], [6.837, 3.398, 6.37], [7.872, 5.397, 4.673], [8.568, 7.098, 9.44], [4.165, 0.507, 1.822], [6.538, 8.993, 8.304], [6.358, 7.21, 10.477], [9.49, 1.274, 7.187], [2.341, 5.856, 4.085], [5.65, 4.387, 3.961], [5.423, 7.335, 2.288], [10.125, 4.744, 0.139], [6.39, 0.759, 7.968], [6.829, 7.605, 5.688], [9.342, 3.183, 5.083], [5.521, 2.888, 0.883], [4.809, 6.89, 4.661], [1.956, 4.3, 0.695], [4.303, 4.799, 6.3], [1.279, 8.349, 7.349], [7.182, 4.661, 10.512], [9.917, 1.308, 10.013], [1.02, 5.682, 6.637], [4.285, 1.761, 6.588], [3.342, 0.75, 4.334], [10.15, 2.547, 1.588], [0.125, 3.26, 8.174], [0.82, 7.096, 9.817], [1.415, 6.592, 1.556], [1.296, 0.398, 2.53], [3.695, 5.404, 2.103], [6.252, 1.789, 4.259], [3.558, 6.96, 8.011], [2.694, 4.064, 8.518]], "Y": [[3.661, 3.073, 10.468], [9.929, 9.735, 5.447], [0.259, 2.071, 3.813], [10.136, 5.606, 4.895], [4.053, 3.066, 4.808], [2.695, 7.059, 5.954], [1.586, 9.038, 1.578], [10.229, 7.021, 7.988], [5.952, 4.974, 1.632], [9.182, 0.324, 1.251]]}}, "structure_relaxed_by_dft": {"cubic_cell_side_angstrom": 10.676, "positions_angstrom": {"Al": [[1.467, 4.163, 7.301], [6.21, 7.906, 3.921], [2.827, 1.204, 2.611], [5.741, 2.307, 7.331], [5.305, 10.313, 8.895], [3.753, 6.713, 3.23], [2.618, 0.486, 9.548], [9.494, 4.353, 1.814], [5.097, 8.046, 0.664], [5.659, 0.725, 0.825], [6.685, 2.988, 10.039], [7.395, 8.823, 6.765], [0.561, 1.701, 7.051], [10.559, 6.451, 0.56], [7.233, 5.97, 9.46], [9.287, 7.836, 2.802], [7.398, 8.503, 9.804], [3.83, 9.719, 4.001], [2.822, 5.933, 0.548], [1.884, 4.73, 2.575]], "Hf": [[0.306, 2.927, 10.403], [7.384, 3.366, 4.176], [4.406, 5.206, 8.341], [2.35, 8.287, 8.968], [8.33, 0.718, 8.814], [6.198, 5.665, 5.782], [7.197, 0.015, 3.846], [8.837, 3.404, 7.084], [2.914, 0.287, 6.408]], "O": [[7.081, 0.281, 1.882], [9.267, 0.448, 3.636], [5.663, 9.595, 10.631], [2.451, 2.927, 3.018], [3.307, 9.193, 5.622], [4.286, 5.263, 10.361], [3.401, 7.678, 0.221], [5.352, 3.29, 8.779], [9.327, 6.28, 1.933], [4.349, 0.939, 9.862], [0.156, 4.39, 3.11], [7.042, 1.281, 10.346], [10.194, 7.737, 4.358], [7.881, 3.868, 2.332], [9.123, 5.329, 7.012], [3.643, 9.889, 8.246], [7.766, 10.161, 5.717], [5.529, 9.526, 4.016], [1.531, 2.965, 5.983], [10.119, 8.827, 1.6], [8.509, 9.798, 10.056], [1.823, 9.774, 10.231], [0.93, 0.51, 5.684], [1.927, 1.773, 10.582], [9.095, 8.667, 7.214], [7.746, 8.496, 3.247], [1.826, 0.984, 8.032], [7.967, 2.836, 8.735], [3.059, 8.385, 3.126], [6.357, 5.806, 7.911], [6.821, 3.436, 6.352], [7.826, 5.403, 4.624], [8.582, 7.086, 9.499], [4.153, 0.435, 1.829], [6.527, 8.983, 8.296], [6.333, 7.17, 10.453], [9.498, 1.286, 7.14], [2.385, 5.718, 4.114], [5.575, 4.339, 3.973], [5.396, 7.297, 2.283], [10.083, 4.761, 0.129], [6.356, 0.765, 7.891], [6.823, 7.592, 5.693], [9.301, 3.178, 5.051], [5.508, 2.825, 0.878], [4.82, 6.855, 4.652], [1.927, 4.28, 0.659], [4.264, 4.88, 6.325], [1.262, 8.367, 7.319], [7.164, 4.616, 10.5], [9.896, 1.304, 9.947], [1.009, 5.712, 6.632], [4.246, 1.846, 6.528], [3.316, 0.75, 4.314], [10.102, 2.535, 1.555], [0.132, 3.275, 8.139], [0.841, 7.076, 9.81], [1.383, 6.53, 1.585], [1.287, 0.366, 2.487], [3.658, 5.375, 2.08], [6.32, 1.714, 4.276], [3.565, 6.985, 8.011], [2.688, 4.11, 8.524]], "Y": [[3.645, 3.065, 10.423], [9.951, 9.728, 5.486], [0.219, 2.044, 3.738], [10.095, 5.575, 4.871], [3.79, 3.238, 4.842], [2.715, 7.051, 5.939], [1.606, 8.986, 1.574], [10.2, 7.019, 7.98], [5.916, 4.92, 1.643], [9.204, 0.282, 1.21]]}}, "run_times": ["melt and quench on the learned potential PET-MAD-S 1.6 (with VASP's single points, to correct its pressure), 6 runs (97 to 102 atoms): 7,751 to 8,494 s each on 4 vCPUs (AMD EPYC).", "r²SCAN+rVV10 relaxation in VASP, 6 runs (97 to 102 atoms): 238 to 437 s each on 16 vCPUs (AMD EPYC, Intel Xeon).", "r²SCAN response to a field in VASP, 4 runs (97 to 102 atoms): 790 to 5,151 s each on 16 vCPUs (AMD EPYC, Intel Xeon).", "r²SCAN+rVV10 force constants in VASP, 4 runs (97 to 102 atoms): 524 to 839 s each on 16 vCPUs (AMD EPYC, Intel Xeon).", "r²SCAN+rVV10 elastic constants in VASP, 6 runs (97 to 102 atoms): 903 to 4,817 s each on 16 vCPUs (AMD EPYC, Intel Xeon).", "HSE06 levels in VASP, 4 runs (97 to 102 atoms): 187 to 533 s each on 16 vCPUs (AMD EPYC, Intel Xeon).", "r²SCAN optical spectrum in VASP, 4 runs (97 to 102 atoms): 656 to 1,270 s each on 16 vCPUs (AMD EPYC, Intel Xeon)."]}